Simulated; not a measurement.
{"formula": "BaSr3Ni", "space_group": "Pm-3m", "property": "orbital make-up of the electronic states", "method": {"name": "r²SCAN, with Löwdin's projections of the states", "program": "our DFT code", "known_error": "In our tests on 61 crystals, our DFT code and VASP agreed within 0.05 eV on a centre and 1 point on a share nine times in ten, but another choice of orbitals often changes a share by 10 to 60% of itself, and typically moves a centre by 0.1 eV, or by 0.3 for an early metal's d and 0.7 for a metal's p."}, "notes": ["Our DFT code projects the states on free atoms' orbitals, made orthogonal by Löwdin's method, and our own script averages over energy, so counts and shares are approximate.", "A shell's centre is the mean energy of the middle 80% of its filled states, over all its element's atoms, and its marks are the means around their 10% and 90% points. Its count includes its share of the bonds, so a formally empty shell has one too.", "Energies are from the Fermi level, and states are counted down to −12 eV, or −17 for Ba 5p. A shell may have gaps between its marks, so its centre is a mean and needn't be a level. Weight in a distant band can pull a mark far out, and the centre too.", "Densities of states are of both spins, and are converged to about 5%, except beside narrow peaks and in dips. Those at the Fermi level are averaged over about 0.1 eV, so beside a steep edge they take in its tail.", "The rest of the states lies in shells that aren't named, such as most elements' outer s, or in no orbital, as between the atoms. Most metals' empty p shells aren't projected on, so their neighbours' counts and shares take in part of that weight.", "The empty d shells of Ba and Sr are projected on for the shares, and not for the counts.", "The d shells of Ba and Sr are wide enough to take in part of the neighbours' states, so their weight at the Fermi level can be too high.", "These states are calculated without spin–orbit coupling, which would split Ba 5p.", "The remaining notes are on the crystal's structure and ground state.", "r²SCAN can give a metal moments that are too large, or that the real one lacks, and can choose the wrong order."], "caution": "The crystal's structure or ground state is in some doubt; see the notes after the results.", "structure": {"cell": {"a": 6.094}, "sites": [["Ba", "1a", 0, 0, 0], ["Sr", "3c", 0, 0.5, 0.5], ["Ni", "1b", 0.5, 0.5, 0.5]], "relaxed_in": "r²SCAN", "starting_structure": "a calculated one from the Alexandria database"}, "values": {"filled_shells": {"Ba 5p": {"electrons_per_atom": 6.0, "centre_eV": -14.93, "lower_mark_eV": -15.0, "upper_mark_eV": -14.9}, "Ni 3d": {"electrons_per_atom": 9.2, "centre_eV": -1.3, "lower_mark_eV": -1.6, "upper_mark_eV": -1.0}}, "states_at_the_fermi_level_per_eV_per_atom": 0.69, "mean_states_per_eV_per_atom_in_ranges_from_the_fermi_level": {"−1.5 to 0 eV": 1.64, "−0.3 to 0 eV": 0.61, "0 to 0.3 eV": 0.67, "0 to 1.5 eV": 1.31}, "shares_at_the_fermi_level_percent": {"Sr 4d": 45, "Ba 5d": 25, "Ni 3d": 7, "the rest": 23}, "states_at_the_fermi_level_per_eV_per_atom_of_its_element": {"Ba 5d": 0.88, "Sr 4d": 0.52, "Ni 3d": 0.25}}, "ground_state": {"method": "r²SCAN", "program": "our DFT code", "energy_above_hull_meV_per_atom": 77, "magnetic_order": "ferromagnetic"}, "notes_on_the_results": {"notes": ["Within 1.5 eV of the Fermi level the density of states, per eV and atom and averaged over about 0.1 eV, is highest (4.11) at the lower end of that range. Within 1.5 eV of the Fermi level it is lowest (0.57) at −0.20 eV.", "The remaining notes are on the crystal's structure and ground state.", "Another structure of this formula, one from OQMD in space group I4mm, lies 32 meV per atom below the crystal."]}, "run_times": {"this_property": ["Our DFT code, r²SCAN single point with density of states, 4 runs (5 atoms, 6×6×6 k-mesh, 11×11×11 k-mesh for the density of states, spin-polarised): 91 s to 1.7 min each on 4 vCPUs (Intel Xeon), summing to 6.4 min.", "Our DFT code, r²SCAN single point with density of states, 2 runs (5 atoms, 9×9×9 k-mesh, 11×11×11 k-mesh for the density of states, spin-polarised): 21 to 26 s each on 16 vCPUs (Intel Xeon).", "Together these used 38 vCPU-minutes.", "Of these, the runs added for the analysis of the shells (methods run: r²SCAN) used 20 vCPU-minutes.", "Of these, the runs added for the analysis of the Fermi level (methods run: r²SCAN) used 18 vCPU-minutes.", "A calculation may also rest on runs that weren't added for it."]}}